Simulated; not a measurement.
{"formula": "Mn4FeZnN2", "space_group": "P-6m2", "property": "relaxed structure and formation energy", "method": {"name": "r²SCAN", "program": "dft", "known_error": "On magnetic metals in our tests, it missed measured formation enthalpies by 0.08 eV per atom and volumes by 2% on average. Its competing phases and elements may have used any of our builds. Put on one zero, their energies agreed within 0.13 meV per atom in nine of ten, but about one magnetic run in fifty ended in another state."}, "notes": ["A learned potential took the relaxation's first steps, and DFT finished it. No distortion of lower symmetry was looked for, except any that an order of spins or orbitals brings, so the crystal may be unstable against one.", "The hull is built from a list of measured and predicted phases of these elements, in the same method. Most of those were relaxed by a learned potential and then loosely by DFT, which in a few left the potential's cell as it was.", "In our tests the cohesive energies of 22 transition metals missed by 0.4 eV per atom on average, and a compound carries its elements' errors in proportion.", "The states at the Fermi level are averaged over about 0.1 eV.", "A label such as Mn1 counts that element's sites, in the structure's order.", "Our list of phases has no other structure of this formula, so none was compared.", "r²SCAN can give a metal moments that are too large, or that the real one lacks, and can choose the wrong order.", "r²SCAN's large moments on Mn made several metals' volumes over 5% too large in our tests.", "r²SCAN puts the magnetic metals Cr, Fe and Co too low in energy beside many of their compounds, so this crystal's energy above the hull may be too high."], "structure": {"cell": {"a": 2.84, "c": 13.019}, "sites": [["Mn", "2g", 0, 0, 0.3356], ["Mn", "2h", "1/3", "2/3", 0.1567], ["Fe", "1a", 0, 0, 0], ["Zn", "1d", "1/3", "2/3", 0.5], ["N", "2i", "2/3", "1/3", 0.2457]], "relaxed_in": "r²SCAN", "before_relaxation": {"source": "a calculated one from the Open Quantum Materials Database", "space_group": "P-6m2", "cell": {"a": 2.774, "c": 12.844}, "sites": [["Mn", "2g", 0, 0, 0.3362], ["Mn", "2h", "1/3", "2/3", 0.1624], ["Fe", "1a", 0, 0, 0], ["Zn", "1d", "1/3", "2/3", 0.5], ["N", "2i", "2/3", "1/3", 0.2503]]}}, "values": {"formation_energy_eV_per_atom": -0.279, "energy_above_hull_meV_per_atom": 118, "cohesive_energy_eV_per_atom": 3.86, "band_gap_eV": 0.0, "states_at_fermi_level_per_eV_per_atom": 0.42, "unenhanced_sommerfeld_coefficient_mJ_per_K2_per_mol_of_atoms": 0.99, "density_g_per_cm3": 6.74, "volume_Å3_per_atom": 11.37, "magnetic_order": "antiferromagnetic", "kind_of_order_is_decided_in_this_method": true, "net_moment_μB_per_formula_unit": 0.0, "dimensions_of_bonding": 3, "is_polar": false, "nearest_neighbours_Å": {"Mn–N": 2.01, "Mn–Fe": 2.62, "Mn–Zn": 2.7}, "neighbours": {"Mn1": "3 N at 2.01 Å, 3 Zn at 2.70 Å and 9 Mn (6 at 2.84 and 3 at 2.85 Å)", "Mn2": "3 N at 2.01 Å, 3 Fe at 2.62 Å and 9 Mn (6 at 2.84 and 3 at 2.85 Å)", "Fe": "6 Mn at 2.62 Å and 6 Fe at 2.84 Å [anticuboctahedron]", "Zn": "6 Mn at 2.70 Å and 6 Zn at 2.84 Å [anticuboctahedron]", "N": "6 Mn at 2.01 Å [NMn₆ octahedron]"}, "lowest_mixture_of_other_formulas": [{"formula": "Mn3N2", "space_group": "I4/mmm", "share_of_atoms": 0.446, "formation_energy_eV_per_atom": -0.585, "structure_is_from": "the Materials Project"}, {"formula": "Mn3ZnN", "space_group": "Pm-3m", "share_of_atoms": 0.357, "formation_energy_eV_per_atom": -0.362, "structure_is_from": "the Materials Project"}, {"formula": "Fe", "share_of_atoms": 0.125}, {"formula": "MnZn3", "space_group": "Pm-3m", "share_of_atoms": 0.071, "formation_energy_eV_per_atom": -0.101, "structure_is_from": "the Materials Project"}], "energy_above_that_mixture_meV_per_atom": 118}, "notes_on_the_results": {"notes": ["Through its 3 N, each Mn shares edges with 3 Mn, and corners with 9 Mn (Mn–N–Mn 90 to 180°). That count leaves out Fe and Zn.", "The formation energy is relative to antiferromagnetic δ-Mn (lower in r²SCAN than its usual form), ferromagnetic bcc Fe, hcp Zn and N₂ molecules.", "In its magnetic order, a distortion shifts atoms by up to 0.06 Å, which is averaged out in the structure that is given. Before that averaging, Mn1 has 3 N (1 at 1.97 and 2 at 2.04 Å)."]}, "run_times": {"relaxation_and_ground_state": ["The learned potential PET-OMat, first guess at the structure, which DFT may not use (8 atoms): 8 s on 4 vCPUs (AMD EPYC).", "r²SCAN single point, 30 runs: from 10 s (8 atoms, 507 k-points, light settings) to 75 s (8 atoms, 1,296 k-points, spin-polarised) on 4 vCPUs (Intel Xeon), summing to 14 min.", "r²SCAN single point, 17 runs (16 atoms, spin-polarised): from 9 s (288 k-points, light settings) to 43 s (648 k-points) on 16 vCPUs, summing to 5.5 min.", "r²SCAN relaxation, 9 runs (spin-polarised): from 8 s (8 atoms, 588 k-points, 6 steps) to 95 s (16 atoms, 216 k-points, 12 steps) on 16 vCPUs, summing to 5.0 min.", "r²SCAN single point, 2 runs (8 atoms, spin-polarised, light settings): 48 s (432 k-points) and 51 s (507 k-points) on 4 vCPUs (Intel Xeon).", "r²SCAN single point with band energies (16 atoms, 648 k-points, bands at 222 k-points, spin-polarised): 44 s on 16 vCPUs (AMD EPYC).", "Together these used 4.1 vCPU-hours."]}}